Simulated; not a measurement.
{"formula": "CrSb2S6", "space_group": "C2/m", "property": "band gap", "method": {"name": "HSE06, without phonons or spin–orbit coupling", "program": "dft", "known_error": "In our tests HSE06 left no gap in two magnets that are measured to have one of about 1 eV or more."}, "notes": ["The calculation keeps the crystal's symmetry, so it could miss a gap that needs orbitals or charges to order, or atoms to pair.", "The remaining notes are on the crystal's structure and ground state.", "Without a U, r²SCAN+rVV10 can turn an insulating sulfide or selenide with moments into a metal, as r²SCAN did GaV₄S₈ in our tests, though most such metals had no gap in HSE06 either.", "r²SCAN+rVV10 can give a metal moments that are too large, or that the real one lacks, and can choose the wrong order."], "caution": "The crystal's structure or ground state is in some doubt; see the notes after the results.", "values": {"band_gap_eV": 0.0}, "structure": {"cell": {"a": 15.557, "b": 3.601, "c": 7.197, "beta": 103.2}, "sites": [["Cr", "2a", 0, 0, 0], ["Sb", "4i", 0.3394, 0, 0.6729], ["S", "4i", 0.1587, 0, 0.074], ["S", "4i", 0.1653, 0, 0.5889], ["S", "4i", 0.5033, 0, 0.7743]], "relaxed_in": "r²SCAN+rVV10", "starting_structure": "a calculated one from the Alexandria database"}, "ground_state": {"method": "r²SCAN+rVV10", "program": "dft", "energy_above_hull_meV_per_atom": 57, "band_gap_eV": 0.0, "band_gap_with_spin_orbit_eV": 0.0, "magnetic_order": "antiferromagnetic", "kind_of_order_is_decided_in_this_method": false}, "notes_on_the_results": {"notes": ["The remaining notes are on the crystal's structure and ground state.", "The magnetic order is undecided, since the lowest states are too close to rank with confidence."]}, "run_times": {"this_property": ["HSE06 single point with band energies, 2 runs (18 atoms, 48 k-points, bands at 9 k-points, spin-polarised): 79 s to 1.9 min each on 32 vCPUs (AMD EPYC).", "PBEsol+U single point, 6 runs (18 atoms, 8 k-points, spin-polarised): 9 to 12 s each on 4 vCPUs (AMD EPYC), summing to 61 s.", "PBEsol+U search for the lowest filling of the orbitals (18 atoms, 8 k-points, spin-polarised, light settings): 8 s on 4 vCPUs (AMD EPYC).", "Together these used 1.8 vCPU-hours."]}}